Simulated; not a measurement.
{"formula": "Y6TaO12", "space_group": "R-3", "property": "pair of antisites", "of": {"defect": "Ta and Y on each other's sites", "charge": 0}, "method": {"name": "r²SCAN supercell, relaxed in a fixed cell", "program": "dft", "known_error": "It wasn't checked against measurement; in our tests larger cells changed it by up to 0.52 eV, and may change it by more where the two atoms aren't neighbours or leave their sites."}, "notes": ["Two nearby atoms of unlike elements, from among Ta and Y, were exchanged in a ferromagnetic supercell of 57 atoms that repeats every 9.3 Å, and all atoms were relaxed in the fixed cell.", "The values leave out spin–orbit coupling.", "The remaining notes are on the crystal's structure and ground state.", "r²SCAN can give a metal moments that are too large, or that the real one lacks, and can choose the wrong order."], "caution": "The crystal's structure or ground state is in some doubt; see the notes after the results.", "values": {"energy_to_exchange_two_nearby_atoms_eV": 1.17}, "structure": {"cell": {"a": 9.784, "c": 9.303}, "sites": [["Y", "18f", 0.049, 0.2601, 0.6499], ["Ta", "3a", 0, 0, 0], ["O", "18f", 0.0361, 0.223, 0.4004], ["O", "18f", 0.0397, 0.1917, 0.8888]], "relaxed_in": "r²SCAN", "starting_structure": "a calculated one from the Alexandria database"}, "ground_state": {"method": "r²SCAN", "program": "dft", "energy_above_hull_meV_per_atom": 25, "magnetic_order": "ferromagnetic"}, "notes_on_the_results": {"notes": ["The cheapest pair is Ta–Y (3.54 Å), whose exchange takes 1.17 eV.", "The mean distance to the atoms that were nearest to each site goes from 2.00 to 2.25 Å with Y on Ta's site (6 O, which end at 2.17 to 2.41 Å) and from 2.29 to 2.05 Å with Ta on Y's site (6 O, which end at 1.97 to 2.17 Å). The distances that shorten by 0.4 Å or more, to under 3.6 Å, are 1 O–Y from 4.01 to 3.58 Å, 1 O–O from 2.83 to 2.31 Å, 2 O–O from 3.04 to 2.62 Å, 2 O–O from 3.29 to 2.84 Å, 1 O–O from 3.51 to 3.08 Å and 2 O–O from 3.73 to 3.25 Å.", "It changes the crystal's net moment by −0.06 μB.", "A learned potential (PET-OMat) gave DFT its first guesses, and found no other low minimum by pushing the atoms around this pair, leaving aside any in which it goes back. Also relaxed: Ta–Y (4.01 Å), 0.10 eV higher.", "The remaining notes are on the crystal's structure and ground state.", "The ground state's Fermi level lies about 0.1 eV below a gap of about 4.6 eV, with 1 hole between them for every 19 atoms. The crystal's carriers and moments are those of holes in its anions' p bands. A functional without exact exchange spreads such holes too far, and so can a hybrid on the same symmetric structure. A real crystal would probably trap them, on single anions or in bonds between two, and not be a magnetic metal."]}, "run_times": {"this_property": ["The learned potential PET-OMat, relaxations of a supercell with an antisite pair (57 atoms, 2 defect positions): 33 s on 16 vCPUs (Intel Xeon).", "r²SCAN relaxation in a fixed cell, 3 runs (57 atoms, 3×3×3 k-mesh, spin-polarised): from 2.6 min (9 steps) to 4.1 min (13 steps) on 16 vCPUs (AMD EPYC), summing to 10 min.", "r²SCAN single point, 7 runs (spin-polarised): from 85 s (57 atoms, 3×3×3 k-mesh) to 8.1 min (57 atoms, 180 k-points) on 16 vCPUs, summing to 23 min.", "r²SCAN single point (19 atoms, 81 k-points, spin-polarised): 10 s on 4 vCPUs (AMD EPYC 9R45).", "Together these used 9.0 vCPU-hours.", "Its runs, timed or not, include those on the perfect crystal."]}}